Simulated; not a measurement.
{"formula": "NbO(AsO4)", "space_group": "Pna2_1", "property": "refractive index and optical absorption", "method": {"name": "r²SCAN by independent particles, moved to HSE06's gap, without excitons, local fields, phonons or spin–orbit coupling", "program": "dft", "known_error": "In our tests on 54 crystals with direct gaps over 1.2 eV, it missed the refractive index measured below the gap by 3% on average, while Abbe numbers were about a quarter too high, and absorption near the edge was often only half the measured."}, "notes": ["The onsets share the error of HSE06's gap. In our tests on 35 oxides of early transition metals to which it gave over 4 eV, HSE06's gap was always wider than the measured one, mostly an edge of absorption, by 1.0 eV on average.", "Coordinates of k are in the reciprocal axes of the conventional cell.", "The remaining notes are on the crystal's structure and ground state.", "In a wide-gap oxide of Ti, V, Nb, Ta, Mo or W, the gap in r²SCAN is typically 0 to 15% below the measured edge of absorption, by our tests."], "values": {"refractive_index_at_long_wavelengths": 1.91, "electronic_permittivity": 3.67, "refractive_index_at_589_nm": 1.97, "refractive_index_at_589_nm_by_polarisation": {"along a": 1.93, "along b": 1.96, "along c": 2.03}, "birefringence_at_long_wavelengths": 0.085, "birefringence_at_589_nm": 0.101, "abbe_number": 22, "onset_of_direct_absorption_at_1_per_μm_eV": 4.44, "onset_above_band_gap_eV": 0.04, "onset_of_direct_absorption_at_10_per_μm_eV": 4.88, "direct_absorption_at_589_nm_per_μm": 0, "efficiency_of_an_ideal_solar_cell_0.5_μm_thick_by_direct_absorption_percent": 0.0}, "structure": {"cell": {"a": 11.647, "b": 6.798, "c": 5.426}, "sites": [["Nb", "4a", 0.0591, 0.1593, 0], ["As", "4a", 0.1541, 0.4686, 0.4791], ["O", "4a", 0.0101, 0.0314, 0.2897], ["O", "4a", 0.0853, 0.6842, 0.5049], ["O", "4a", 0.1123, 0.3106, 0.6968], ["O", "4a", 0.1339, 0.3798, 0.1958], ["O", "4a", 0.2049, 0.0129, 0.0116]], "relaxed_in": "r²SCAN", "starting_structure": "a guess, made by putting other elements into another crystal's structure, and relaxing or resizing it with learned potentials"}, "ground_state": {"method": "r²SCAN", "program": "dft", "energy_above_hull_meV_per_atom": 7, "magnetic_order": "none"}, "notes_on_the_results": {"notes": ["Every transition is moved up by 1.04 eV, which makes the least direct gap 4.43 eV, as in HSE06. The band gap in HSE06 is 4.39 eV, and without phonons nothing is absorbed between the two.", "The transition across r²SCAN's least direct gap, at the zone-boundary point k = (0.5, 0.5, 0), is weak: its Kane energy 2|p|²/m is 0.06 eV, as a mean over polarisations (0.00 along a, 0.00 along b and 0.18 along c). Several states lie at each end, and the Kane energy is summed over those at one end. The first transition at that point whose mean Kane energy is 1 eV or more lies 0.53 eV higher.", "Some polarisation reaches 1 per μm at 4.43 eV, and at 4.81 eV all of them do, a spread of 0.38 eV. By axis, it is first reached at 4.81 eV along a, 4.68 eV along b and 4.43 eV along c.", "Up to 11 eV, the mean ε₂, smoothed by 0.1 eV, has peaks of 5.6 at 5.5 eV and 3.1 at 7.9 eV.", "The remaining notes are on the crystal's structure and ground state.", "The crystal lies 7 meV per atom above another structure of this formula, one from OQMD in space group P4/n."]}, "run_times": {"this_property": ["HSE06 single point with band energies (28 atoms, 18 k-points, bands at 9 k-points): 47 s on 16 vCPUs (AMD EPYC).", "r²SCAN single point with independent-particle optics (28 atoms, 48 k-points, 24-point k-mesh for the optics, 225 bands, k·p interpolation between the k-points): 2.1 min on 4 vCPUs (AMD EPYC).", "r²SCAN single point with independent-particle optics (28 atoms, 48 k-points, 1 k-point for the optics, 66 empty bands): 70 s on 4 vCPUs (AMD EPYC).", "Together these used 26 vCPU-minutes."]}}